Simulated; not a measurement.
{"fragment": "CH3CHCH", "formula": "C3H5", "face": "tetragonal WSi₂(112)", "about": "Part of a network of reactions for the thermal atomic layer deposition of WSi2 on itself. The slab was cut from the crystal at rev-vdW-DF2's lattice (a = 3.226, c = 7.858 Å), and is 8.4 Å thick, with its lowest 57% of atoms held and Si outermost. In rev-vdW-DF2 it had the lowest surface energy of 19 endings of 9 low-index faces that aren't polar, each in its smallest cell, at chemical potentials midway between those of the film's equilibria with its two neighbouring solids. In rev-vdW-DF2's tests of this slab with Cl, CO and an adatom, a finer k-mesh than the energies' moved an energy of adsorption by up to 0.005 eV (0.3%), a wider cell (where the site was the same) by 0.04 eV (2.4%), and more held layers by 0.09 eV (5.5%), where the percentages are of those energies' mean size. Its outer atoms shift off their symmetric places, in patterns that lie within 0.02 eV a cell of one another. The film is taken to be this form of the crystal, though it may grow in another, or be amorphous.", "method": "Plane-wave PAW DFT. rev-vdW-DF2 made the structures and vibrations, from starts that learned potentials proposed, and r²SCAN+rVV10, optB88-vdW and RPBE are single points on those structures. optB88-vdW is close kin to rev-vdW-DF2, so their agreement shows little, and RPBE has no dispersion, so it binds large fragments too weakly. A star marks what is adsorbed. Each fragment is alone in its cell on a clean face, where a film that grows is crowded and rough. Energies are electronic, with no zero-point energy unless they say so. The slab is W24Si60, with its lowest 48 atoms held, in a cell of 1.24 nm² by 25 Å, with a dipole correction. Its k-mesh is 2×2 shifted for structures and 3×3 for energies, which are extrapolated from a Gaussian smearing of 0.2 eV. Each energy had a search for lower electronic states. rev-vdW-DF2's also tested for a magnet, and the other methods have spin only where it found one. Free molecules and solids were relaxed in rev-vdW-DF2 too, in cells and meshes of their own, and each method has one cutoff for them and the slab. Atoms count as bonded within 1.22 times the sum of their covalent radii plus 0.1 Å, and hollows of different stacking aren't told apart. Wavenumbers are with the slab held still, so by the reduced mass the stretch of a bond to one of its atoms is too low, by up to about half where that atom is much the lighter.", "search": "The learned potential PET-MAD relaxed 112 starts, which were made by docking it at random sites. It then tried 64 changes to the lowest. Another learned potential relaxed 144 more starts. DFT relaxed 5 of the proposed structures.", "known_errors": ["Against 9 binding energies of H, O and small molecules on Ru, Rh and Ir, derived from measurements, the mean absolute error was 0.33 eV (29% of the mean size) in rev-vdW-DF2, 0.49 (43%) in r²SCAN+rVV10, 0.33 (29%) in optB88-vdW and 0.29 (25%) in RPBE. In rev-vdW-DF2, all of them were too strong. RPBE's error is mostly that of NH₃ and two alkanes, which it binds too weakly or not at all. In rev-vdW-DF2, 7 differences between them of over 0.2 eV (0.61 on average) were 25% off, and 100% had the right sign. So rev-vdW-DF2 missed our pass mark (0.2 eV and 25%, with differences under 50% off and 85% right in sign). Trends between faces are barely tested. No measured case had a halogen, a precursor or a large ligand, or was on Mo or a compound.", "A random 75 early fragments were searched again, about three times as hard and from another seed. In rev-vdW-DF2 that found a state over 0.1 eV lower (3% of a mean formation energy) in 6 of them, by at most 0.8 eV. The larger ones among them had had about 50 to 65 starts on PET-MAD, where later ones have 112."], "formation_energy_eV": {"reaction": "3 CH4(g) → CH3CHCH* + 3.5 H2(g)", "rev-vdW-DF2": 2.1, "r²SCAN+rVV10": 2.34, "optB88-vdW": 2.02, "RPBE": 2.7, "range": "0.68 eV, 30% of their mean size (0.32 eV without RPBE)", "signs": "agree"}, "in_rev-vdW-DF2": {"bonded": "C to 1 Si", "bonds_to_the_slab_Å": {"C1–Si(s)": [1.86]}, "own_bonds_Å": {"C1–H2": 1.1, "C1–C3": 1.34, "C3–H4": 1.1, "C3–C5": 1.49, "C5–H6": 1.1, "C5–H7": 1.1, "C5–H8": 1.1}, "bader_charge_e": -0.67, "bader_charges_e": {"C1": -0.74, "H2": 0.02, "C3": -0.03, "H4": 0.01, "C5": 0.03, "H6": 0.01, "H7": 0.01, "H8": 0.01}, "work_function_eV": {"clean": 4.63, "with_it": 4.25}, "largest_move_of_a_slab_atom_Å": 0.13, "poses_and_their_eV_above_it_on_the_structures_mesh": [["C to 1 Si", 0.0], ["C to 1 Si and 1 W; C to 1 Si", 0.14], ["C to 1 Si and 1 W; C to 1 Si", 0.19]], "structure_Å": "C1 0.00 0.00 1.99; H2 -0.60 -0.78 2.47; C3 0.61 0.93 2.74; H4 1.21 1.70 2.23; C5 0.56 1.02 4.23; H6 -0.05 0.21 4.66; H7 0.14 1.99 4.55; H8 1.57 0.97 4.66; Si(s) 0.11 -0.02 0.12"}, "run_times": ["a search for a fragment's poses with the learned potential PET-MAD (92 atoms): 510 s on 16 vCPUs (AMD EPYC).", "relaxations with a learned potential, and not DFT (92 atoms): 17 s on one shared H100.", "rev-vdW-DF2 relaxation of a slab, 6 runs (84 to 92 atoms): 26 to 359 s each on 16 vCPUs (AMD EPYC, Intel Xeon).", "rev-vdW-DF2 single point on a slab, with a search for lower electronic states, 3 runs (84 to 92 atoms): 16 to 208 s each on 16 vCPUs (AMD EPYC).", "r²SCAN+rVV10 single point on a slab, with a search for lower electronic states, 2 runs (84 to 92 atoms): 82 to 608 s each on 16 vCPUs (AMD EPYC, Intel Xeon).", "optB88-vdW single point on a slab, with a search for lower electronic states, 2 runs (84 to 92 atoms): 29 to 207 s each on 16 vCPUs (AMD EPYC, Intel Xeon).", "RPBE single point on a slab, with a search for lower electronic states, 2 runs (84 to 92 atoms): 19 to 81 s each on 16 vCPUs (AMD EPYC).", "rev-vdW-DF2 force constants of an adsorbate by finite differences in the DFT code, 2 runs (92 atoms): 924 to 942 s each on 16 vCPUs (Intel Xeon)."]}